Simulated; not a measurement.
{"formula": "Rb2KCaF5", "space_group": "P4/mmm", "property": "band gap", "method": {"name": "HSE06, without phonons or spin–orbit coupling, but for the values that name the coupling", "program": "dft"}, "structure": {"cell": {"a": 4.349, "c": 9.622}, "sites": [["Rb", "2g", 0, 0, 0.2812], ["K", "1c", 0.5, 0.5, 0], ["Ca", "1d", 0.5, 0.5, 0.5], ["F", "1a", 0, 0, 0], ["F", "2e", 0, 0.5, 0.5], ["F", "2h", 0.5, 0.5, 0.2654]], "relaxed_in": "r²SCAN", "starting_structure": "a calculated one from the Alexandria database"}, "values": {"band_gap_eV": 7.4, "gap_type": "direct", "valence_top_at": "Γ", "conduction_bottom_at": "Γ", "least_direct_gap_eV": 7.4, "band_gap_with_spin_orbit_eV": 7.4}, "ground_state": {"method": "r²SCAN", "program": "dft", "energy_above_hull_meV_per_atom": 36, "band_gap_eV": 6.12, "magnetic_order": "none"}, "notes_on_the_results": {"notes": ["The valence bands are as high at A, to within 0.01 eV.", "Spin–orbit coupling doesn't change the gap in r²SCAN on this structure, and so is taken not to change HSE06's."], "on_the_method": {"known_error": "In our tests on 19 halides to which it gave over 6 eV, HSE06 was 2 eV narrower than the measured gap on average."}}, "run_times": {"this_property": ["HSE06 single point with band energies (9 atoms, 36 k-points, bands at 3 k-points): 11 s on 16 vCPUs (Intel Xeon).", "r²SCAN+SOC single point with band energies (9 atoms, 64 k-points, with a search for the band edges over many further k-points): 22 s on 16 vCPUs (Intel Xeon).", "Together these used 8.8 vCPU-minutes.", "Of these, the runs added for a study of the band edges with spin–orbit coupling (methods run: r²SCAN+SOC) used 5.9 vCPU-minutes.", "A calculation may also rest on runs that weren't added for it."]}}